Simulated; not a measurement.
{"formula": "SrCa3Mg4Si8O24", "space_group": "P2", "property": "relaxed structure and formation energy", "method": {"name": "r²SCAN", "program": "dft", "known_error": "On oxides and halides in our tests, it missed measured formation enthalpies by 0.07 eV per atom and volumes by 1% on average. Its competing phases and elements may have used any of our builds. Put on one zero, their energies agreed within 0.13 meV per atom in nine of ten, but about one magnetic run in fifty ended in another state."}, "notes": ["A learned potential took the relaxation's first steps, and DFT finished it. No distortion of lower symmetry was looked for, except any that an order of spins or orbitals brings, so the crystal may be unstable against one.", "The hull is built from a list of measured and predicted phases of these elements, in the same method. Most of those were relaxed by a learned potential and then loosely by DFT, which in a few left the potential's cell as it was.", "A label such as Ca1 counts that element's sites, in the structure's order.", "Our list of phases has no other structure of this formula, so none was compared.", "The relaxed crystal is itself among the listed phases, one from the Materials Project.", "The gap in r²SCAN is typically 20 to 30% too narrow, by our tests."], "caution": "Some of these results are doubtful; see the notes after them.", "structure": {"cell": {"a": 5.265, "b": 8.983, "c": 9.769, "beta": 105.57}, "sites": [["Sr", "1a", 0, -0.0009, 0], ["Ca", "1b", 0, 0.8931, 0.5], ["Ca", "1c", 0.5, 0.394, 0], ["Ca", "1d", 0.5, 0.4945, 0.5], ["Mg", "1a", 0, 0.6006, 0], ["Mg", "1b", 0, 0.2866, 0.5], ["Mg", "1c", 0.5, 0.7825, 0], ["Mg", "1d", 0.5, 0.1018, 0.5], ["Si", "2e", 0.1897, 0.2897, 0.2155], ["Si", "2e", 0.1937, 0.6002, 0.7127], ["Si", "2e", 0.3074, 0.7846, 0.2869], ["Si", "2e", 0.3125, 0.1022, 0.7829], ["O", "2e", 0.1046, 0.6758, 0.3514], ["O", "2e", 0.11, 0.2138, 0.8456], ["O", "2e", 0.2038, 0.4436, 0.1379], ["O", "2e", 0.208, 0.4444, 0.6378], ["O", "2e", 0.2248, 0.1072, 0.6128], ["O", "2e", 0.2258, 0.7731, 0.117], ["O", "2e", 0.2771, 0.6059, 0.8831], ["O", "2e", 0.2761, 0.2829, 0.3856], ["O", "2e", 0.2911, 0.942, 0.3597], ["O", "2e", 0.309, 0.945, 0.8569], ["O", "2e", 0.3942, 0.7102, 0.6477], ["O", "2e", 0.3925, 0.1804, 0.1523]], "relaxed_in": "r²SCAN", "before_relaxation": {"source": "a calculated one from the Materials Project", "space_group": "P2", "cell": {"a": 5.324, "b": 9.091, "c": 9.878, "beta": 105.43}, "sites": [["Sr", "1a", 0, 0, 0], ["Ca", "1b", 0, 0.894, 0.5], ["Ca", "1c", 0.5, 0.395, 0], ["Ca", "1d", 0.5, 0.4935, 0.5], ["Mg", "1a", 0, 0.6003, 0], ["Mg", "1b", 0, 0.2872, 0.5], ["Mg", "1c", 0.5, 0.7839, 0], ["Mg", "1d", 0.5, 0.1007, 0.5], ["Si", "2e", 0.192, 0.2885, 0.2153], ["Si", "2e", 0.1921, 0.6008, 0.7135], ["Si", "2e", 0.3093, 0.7855, 0.2868], ["Si", "2e", 0.3101, 0.1017, 0.7833], ["O", "2e", 0.1054, 0.6764, 0.35], ["O", "2e", 0.1077, 0.2132, 0.8462], ["O", "2e", 0.2057, 0.4418, 0.137], ["O", "2e", 0.2064, 0.4463, 0.6372], ["O", "2e", 0.2231, 0.1069, 0.6134], ["O", "2e", 0.2275, 0.7746, 0.1168], ["O", "2e", 0.2759, 0.6059, 0.8841], ["O", "2e", 0.277, 0.2818, 0.3852], ["O", "2e", 0.293, 0.941, 0.3616], ["O", "2e", 0.3062, 0.9451, 0.8576], ["O", "2e", 0.3929, 0.7107, 0.6491], ["O", "2e", 0.395, 0.1795, 0.1519]]}}, "values": {"formation_energy_eV_per_atom": -3.188, "energy_above_hull_meV_per_atom": 2, "cohesive_energy_eV_per_atom": 6.2, "band_gap_eV": 5.91, "density_g_per_cm3": 3.41, "volume_Å3_per_atom": 11.13, "magnetic_order": "none", "dimensions_of_bonding": 3, "is_polar": true, "nearest_neighbours_Å": {"Si–O": 1.59, "Mg–O": 2.04, "Ca–O": 2.34, "Sr–O": 2.46}, "neighbours": {"Sr": "8 O at 2.46 to 2.74 Å [4 more O at 3.47 to 3.56 Å]", "Ca1, Ca2 and Ca3": "8 O at 2.34 to 2.74 Å", "Mg1, Mg2, Mg3 and Mg4": "6 O at 2.04 to 2.14 Å [MgO₆ octahedron, angles 81 to 97°]", "Si1, Si2, Si3 and Si4": "4 O at 1.59 to 1.69 Å [SiO₄ tetrahedron, angles 103 to 119°]", "O1 and O11": "2 Si at 1.67 to 1.69 Å (135 to 136° apart) and 2 Ca at 2.56 to 2.74 Å", "O2 and O12": "2 Si at 1.67 to 1.69 Å (136 to 137° apart), 1 Sr at 2.61 to 2.74 Å and 1 Ca at 2.58 to 2.73 Å", "O3, O4 and O9": "1 Si at 1.59 Å, 1 Mg at 2.04 to 2.08 Å and 1 Ca at 2.34 to 2.36 Å", "O5, O7 and O8": "1 Si at 1.60 to 1.61 Å, 2 Mg at 2.04 to 2.14 Å and 1 Ca at 2.36 to 2.37 Å", "O6": "1 Si at 1.60 Å, 2 Mg at 2.07 and 2.10 Å and 1 Sr at 2.47 Å", "O10": "1 Si at 1.59 Å, 1 Mg at 2.08 Å and 1 Sr at 2.46 Å"}, "shortest_distances_of_other_pairs_Å": {"Mg–Mg": 3.1, "Ca–Si": 3.1, "Si–Si": 3.1, "Sr–Si": 3.15, "Mg–Si": 3.18, "Ca–Mg": 3.22, "Sr–Mg": 3.27}, "lowest_mixture_of_other_formulas": [{"formula": "CaMgSi2O6", "space_group": "C2/c", "share_of_atoms": 0.75, "formation_energy_eV_per_atom": -3.194, "structure_is_from": "the Materials Project"}, {"formula": "SrMgSi2O6", "space_group": "C2/c", "share_of_atoms": 0.25, "formation_energy_eV_per_atom": -3.178, "structure_is_from": "our own calculations"}], "energy_above_that_mixture_meV_per_atom": 2}, "notes_on_the_results": {"notes": ["Through its 8 O, Sr shares edges with 2 Ca, 3 Mg and 4 Si, and corners with 4 Si. Through their 8 O, Ca1 and Ca3 each share edges with 2 Ca, 3 Mg and 4 Si, and corners with 4 Si. Through its 8 O, Ca2 shares edges with 2 Sr, 3 Mg and 4 Si, and corners with 4 Si. Through its 6 O, Mg1 shares edges with 1 Sr, 2 Ca and 2 Mg, and corners with 6 Si. Through their 6 O, Mg2 and Mg4 each share edges with 3 Ca and 2 Mg, and corners with 6 Si. Through its 6 O, Mg3 shares edges with 2 Sr, 1 Ca and 2 Mg, and corners with 6 Si. Through its 4 O, each Si shares edges with 0 to 1 Sr and 1 to 2 Ca, and corners with 0 to 1 Sr, 1 to 2 Ca, 3 Mg and 2 Si (Si–O–Si 135 to 137°).", "The formation energy is relative to fcc Sr (ferromagnetic in r²SCAN, unlike the real metal; the moments lower that metal by about 8 meV per Sr atom), fcc Ca, hcp Mg, diamond Si and O₂ molecules.", "No moments survive from a start with parallel spins.", "Whether the band gap is direct is left open, since the calculated cell is nearly 2 copies of a smaller one, whose bands it folds together."]}, "run_times": {"relaxation_and_ground_state": ["The learned potential PET-MAD, first guess at the structure, which DFT may not use (40 atoms): 25 s on 4 vCPUs (AMD EPYC).", "r²SCAN single point (40 atoms, 24 k-points, spin-polarised): 3 s on one H100 GPU.", "r²SCAN single point (40 atoms, 84 k-points): 18 s on 16 vCPUs (AMD EPYC).", "r²SCAN relaxation (40 atoms, 24 k-points, 5 steps): 36 s on 16 vCPUs (AMD EPYC).", "r²SCAN single point with band energies (40 atoms, 24 k-points, bands at 66 k-points): 33 s on 16 vCPUs (Intel Xeon).", "r²SCAN single point with band energies (40 atoms, 24 k-points, bands at 6 k-points): 28 s on 4 vCPUs (Intel Xeon 6975P-C).", "Together these used 27 vCPU-minutes and 3 s of an H100."]}}